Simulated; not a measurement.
{"series": "Hf0.5Zr0.5O2 with n Sr on cation sites and n anion vacancies, in a cell of 32 formula units, as a (001) film at +2% strain", "what_changes": "the number n", "about": "These values are gathered from the members' own records, and the series may have further members that aren't given here. A pair of members is compared in the methods that have both. The methods disagree on it if two put it in opposite orders, each by more than any stated margin, and it's otherwise too close to tell if one is within that margin. Signs are counted likewise. A percentage is null where the mean size is within the margin. Agreement between methods doesn't show that they're right.", "quantities": [{"quantity": "the monoclinic (P2₁/c) phase's energy over that of the polar phase in the film's named orientation, in meV per formula unit", "methods_and_checks": ["DFT, from structures that the learned potential PET-MAD proposed. Each semilocal functional has its own relaxations, and any other method is a single point on those of r²SCAN+rVV10. A film is a bulk cell, strained from its own composition's stress-free polar phase. This phase takes its lowest orientation on that plane in r²SCAN+rVV10, while the polar one that it's set against isn't turned. The other methods mostly keep that orientation, which needn't be their lowest. The nearest checks against measurements follow, for r²SCAN+rVV10. The tetragonal phase's energy over the monoclinic's at 0 K, against the heats of that change in hot HfO2 and ZrO2: 28% too high on 2 values (mark 30%); the change is 98% off. This missed our marks. Whether the dopants with which one lab found a high remanent polarisation (Y, La, Sr, Ba, Nd, Sm and Er) favour polar over monoclinic HfO2, at 6.25%, more than those with a low one (Al, Ga, In, Mg, Co and Ni): 42 of 42 pairs go the right way. This met our marks. The order within either group wasn't tested. Which way HfO2's phases move with more Y, Sr, Ba, Mg or Ce, against experiment: 5 of 6 go the right way. This met our marks. The wrong one is Mg's."], "members": [{"member": "n = 0 (Hf16Zr16O64)", "r²SCAN+rVV10": -70.7, "r²SCAN": -87.9, "PBEsol": -87.8, "LDA": -76.8, "HSE06": -97.8}, {"member": "n = 1 (Zr16Hf15SrO63)", "r²SCAN+rVV10": -54.9, "r²SCAN": -71.2, "PBEsol": -71.1, "LDA": -60.1, "HSE06": -81.6}, {"member": "n = 2 (Hf15Zr15Sr2O62)", "r²SCAN": -52.8, "PBEsol": -53.3, "LDA": -41.9, "HSE06": -62.4}]}, {"quantity": "the best-oriented polar phase's energy over that of the polar phase in the film's named orientation, in meV per formula unit", "methods_and_checks": ["DFT, from structures that the learned potential PET-MAD proposed. Each semilocal functional has its own relaxations, and any other method is a single point on those of r²SCAN+rVV10. A film is a bulk cell, strained from its own composition's stress-free polar phase. This phase takes its lowest orientation on that plane in r²SCAN+rVV10, while the polar one that it's set against isn't turned. The other methods mostly keep that orientation, which needn't be their lowest. The nearest checks against measurements follow, for r²SCAN+rVV10. The tetragonal phase's energy over the monoclinic's at 0 K, against the heats of that change in hot HfO2 and ZrO2: 28% too high on 2 values (mark 30%); the change is 98% off. This missed our marks. Whether the dopants with which one lab found a high remanent polarisation (Y, La, Sr, Ba, Nd, Sm and Er) favour polar over monoclinic HfO2, at 6.25%, more than those with a low one (Al, Ga, In, Mg, Co and Ni): 42 of 42 pairs go the right way. This met our marks. The order within either group wasn't tested. Which way HfO2's phases move with more Y, Sr, Ba, Mg or Ce, against experiment: 5 of 6 go the right way. This met our marks. The wrong one is Mg's."], "members": [{"member": "n = 0 (Hf16Zr16O64)", "r²SCAN+rVV10": -12.2, "r²SCAN": -12.3, "PBEsol": -11.0, "LDA": -10.4, "HSE06": -11.6}, {"member": "n = 1 (Zr16Hf15SrO63)", "r²SCAN+rVV10": -15.3, "r²SCAN": -15.0, "PBEsol": -14.1, "LDA": -14.1, "HSE06": -14.0}, {"member": "n = 2 (Hf15Zr15Sr2O62)", "r²SCAN+rVV10": -18.6, "r²SCAN": -17.7, "PBEsol": -17.2, "LDA": -17.8, "HSE06": -15.4}], "agreement": {"margin": 2.0, "all methods": {"on_each_member's_sign": {"agree": 3, "disagree": 0}, "on_each_pair's_order": {"agree": 2, "disagree": 0, "too_close_to_tell": 1}}, "r²SCAN against r²SCAN+rVV10": {"on_each_member's_sign": {"agree": 3, "disagree": 0}, "on_each_pair's_order": {"agree": 3, "disagree": 0}, "mean_difference": 0.367, "mean_absolute_difference_as_percent_of_the_mean_size": 2.8, "mean_absolute_difference_in_changes_between_members_as_percent_of_their_mean_size": 15.6}, "PBEsol against r²SCAN+rVV10": {"on_each_member's_sign": {"agree": 3, "disagree": 0}, "on_each_pair's_order": {"agree": 3, "disagree": 0}, "mean_difference": 1.27, "mean_absolute_difference_as_percent_of_the_mean_size": 8.2, "mean_absolute_difference_in_changes_between_members_as_percent_of_their_mean_size": 3.1}, "LDA against r²SCAN+rVV10": {"on_each_member's_sign": {"agree": 3, "disagree": 0}, "on_each_pair's_order": {"agree": 3, "disagree": 0}, "mean_difference": 1.27, "mean_absolute_difference_as_percent_of_the_mean_size": 8.2, "mean_absolute_difference_in_changes_between_members_as_percent_of_their_mean_size": 15.6}, "HSE06 against r²SCAN+rVV10": {"on_each_member's_sign": {"agree": 3, "disagree": 0}, "on_each_pair's_order": {"agree": 2, "disagree": 0, "too_close_to_tell": 1}, "mean_difference": 1.7, "mean_absolute_difference_as_percent_of_the_mean_size": 11.1, "mean_absolute_difference_in_changes_between_members_as_percent_of_their_mean_size": 40.6}}}, {"quantity": "the polar phase's gap, in eV", "methods_and_checks": ["DFT, from structures that the learned potential PET-MAD proposed. Each semilocal functional has its own relaxations, and any other method is a single point on those of r²SCAN+rVV10. A film is a bulk cell, strained from its own composition's stress-free polar phase. The gap counts a defect's level. The nearest checks against measurements follow. The HSE06 gap, against a film of Hf0.5Zr0.5O2: 6% too high on 1 value (mark 10%). This met our marks."], "members": [{"member": "n = 0 (Hf16Zr16O64)", "r²SCAN+rVV10": 4.56, "r²SCAN": 4.59, "PBEsol": 4.03, "LDA": 4.04, "HSE06": 5.7}, {"member": "n = 1 (Zr16Hf15SrO63)", "r²SCAN+rVV10": 3.91, "r²SCAN": 4.0, "PBEsol": 3.5, "LDA": 3.43, "HSE06": 5.03}, {"member": "n = 2 (Hf15Zr15Sr2O62)", "r²SCAN+rVV10": 3.91, "r²SCAN": 3.96, "PBEsol": 3.47, "LDA": 3.43, "HSE06": 5.01}], "agreement": {"margin": 0.03, "all methods": {"on_each_member's_sign": {"agree": 3, "disagree": 0}, "on_each_pair's_order": {"agree": 2, "disagree": 0, "too_close_to_tell": 1}}, "r²SCAN against r²SCAN+rVV10": {"on_each_member's_sign": {"agree": 3, "disagree": 0}, "on_each_pair's_order": {"agree": 2, "disagree": 0, "too_close_to_tell": 1}, "mean_difference": 0.0567, "mean_absolute_difference_as_percent_of_the_mean_size": 1.4, "mean_absolute_difference_in_changes_between_members_as_percent_of_their_mean_size": 9.2}, "PBEsol against r²SCAN+rVV10": {"on_each_member's_sign": {"agree": 3, "disagree": 0}, "on_each_pair's_order": {"agree": 2, "disagree": 0, "too_close_to_tell": 1}, "mean_difference": -0.46, "mean_absolute_difference_as_percent_of_the_mean_size": 11.1, "mean_absolute_difference_in_changes_between_members_as_percent_of_their_mean_size": 18.5}, "LDA against r²SCAN+rVV10": {"on_each_member's_sign": {"agree": 3, "disagree": 0}, "on_each_pair's_order": {"agree": 2, "disagree": 0, "too_close_to_tell": 1}, "mean_difference": -0.493, "mean_absolute_difference_as_percent_of_the_mean_size": 12.0, "mean_absolute_difference_in_changes_between_members_as_percent_of_their_mean_size": 6.2}, "HSE06 against r²SCAN+rVV10": {"on_each_member's_sign": {"agree": 3, "disagree": 0}, "on_each_pair's_order": {"agree": 2, "disagree": 0, "too_close_to_tell": 1}, "mean_difference": 1.12, "mean_absolute_difference_as_percent_of_the_mean_size": 27.1, "mean_absolute_difference_in_changes_between_members_as_percent_of_their_mean_size": 6.2}}}, {"quantity": "the barrier to uniform reversal by the tetragonal structure, in meV per formula unit", "methods_and_checks": ["DFT, from structures that the learned potential PET-MAD proposed. Each semilocal functional has its own relaxations, and any other method is a single point on those of r²SCAN+rVV10. A film is a bulk cell, strained from its own composition's stress-free polar phase. A barrier is its top over the starting state, so it leaves out the larger climb from any lower structure on the way. Barriers have no measured values. The nearest checks against measurements follow, for r²SCAN+rVV10. The steepest slope of a uniform reversal's energy against its polarisation, on the route where it's least, against the coercive fields along c of (111) HfO2 films with Ce, Y or Zr: 7.7 times as large on 5 values (mark 50%). This missed our marks. Films switch by nuclei and moving walls."], "members": [{"member": "n = 0 (Hf16Zr16O64)", "note": "Its own record lists a doubt. In r²SCAN the band by the tetragonal structure falls into another phase, and has its top between two forms of that, so its top (46.3 meV per formula unit) isn't counted as this route's barrier. In LDA the band by the tetragonal structure falls into another phase, and has its top between two forms of that, so its top (61.6 meV per formula unit) isn't counted as this route's barrier.", "r²SCAN+rVV10": 61.0, "PBEsol": 60.6, "HSE06": 61.8}, {"member": "n = 1 (Zr16Hf15SrO63)", "note": "Its own record lists a doubt. In r²SCAN the band by the tetragonal structure settled on another way than in r²SCAN+rVV10, so its top (47.6 meV per formula unit) isn't counted as this route's barrier. In PBEsol the band by the tetragonal structure falls into another phase, and has its top between two forms of that, so its top (47.7 meV per formula unit) isn't counted as this route's barrier. In r²SCAN+rVV10 the band by the tetragonal structure turns sharply at its highest image, which thus wasn't climbing when the band ended. So that barrier is only that image's height, and may be no saddle's.", "r²SCAN+rVV10": 52.5, "LDA": 53.0, "HSE06": 51.0}, {"member": "n = 2 (Hf15Zr15Sr2O62)", "note": "No value, as the reversed state relaxed to a structure nearer to the tetragonal phase."}], "agreement": {"margin": 2.0, "all methods": {"on_each_member's_sign": {"agree": 2, "disagree": 0}, "on_each_pair's_order": {"agree": 1, "disagree": 0}}, "HSE06 against r²SCAN+rVV10": {"on_each_member's_sign": {"agree": 2, "disagree": 0}, "on_each_pair's_order": {"agree": 1, "disagree": 0}, "mean_difference": -0.35, "mean_absolute_difference_as_percent_of_the_mean_size": 2.0, "mean_absolute_difference_in_changes_between_members_as_percent_of_their_mean_size": 27.1}}}, {"quantity": "the barrier to uniform reversal across the cation planes, in meV per formula unit", "methods_and_checks": ["DFT, from structures that the learned potential PET-MAD proposed. Each semilocal functional has its own relaxations, and any other method is a single point on those of r²SCAN+rVV10. A film is a bulk cell, strained from its own composition's stress-free polar phase. A barrier is its top over the starting state, so it leaves out the larger climb from any lower structure on the way. Barriers have no measured values. The nearest checks against measurements follow, for r²SCAN+rVV10. The steepest slope of a uniform reversal's energy against its polarisation, on the route where it's least, against the coercive fields along c of (111) HfO2 films with Ce, Y or Zr: 7.7 times as large on 5 values (mark 50%). This missed our marks. Films switch by nuclei and moving walls."], "members": [{"member": "n = 0 (Hf16Zr16O64)", "r²SCAN+rVV10": 153.2, "r²SCAN": 173.6, "PBEsol": 155.6, "LDA": 142.1, "HSE06": 193.9}, {"member": "n = 1 (Zr16Hf15SrO63)", "r²SCAN+rVV10": 150.8, "r²SCAN": 168.7, "PBEsol": 152.1, "LDA": 141.4, "HSE06": 186.4}, {"member": "n = 2 (Hf15Zr15Sr2O62)", "r²SCAN+rVV10": 135.5, "r²SCAN": 149.6, "PBEsol": 135.2, "LDA": 127.9, "HSE06": 164.5}], "agreement": {"margin": 2.0, "all methods": {"on_each_member's_sign": {"agree": 3, "disagree": 0}, "on_each_pair's_order": {"agree": 2, "disagree": 0, "too_close_to_tell": 1}}, "r²SCAN against r²SCAN+rVV10": {"on_each_member's_sign": {"agree": 3, "disagree": 0}, "on_each_pair's_order": {"agree": 3, "disagree": 0}, "mean_difference": 17.5, "mean_absolute_difference_as_percent_of_the_mean_size": 11.9, "mean_absolute_difference_in_changes_between_members_as_percent_of_their_mean_size": 35.6}, "PBEsol against r²SCAN+rVV10": {"on_each_member's_sign": {"agree": 3, "disagree": 0}, "on_each_pair's_order": {"agree": 3, "disagree": 0}, "mean_difference": 1.13, "mean_absolute_difference_as_percent_of_the_mean_size": 0.9, "mean_absolute_difference_in_changes_between_members_as_percent_of_their_mean_size": 15.3}, "LDA against r²SCAN+rVV10": {"on_each_member's_sign": {"agree": 3, "disagree": 0}, "on_each_pair's_order": {"agree": 2, "disagree": 0, "too_close_to_tell": 1}, "mean_difference": -9.37, "mean_absolute_difference_as_percent_of_the_mean_size": 6.4, "mean_absolute_difference_in_changes_between_members_as_percent_of_their_mean_size": 19.8}, "HSE06 against r²SCAN+rVV10": {"on_each_member's_sign": {"agree": 3, "disagree": 0}, "on_each_pair's_order": {"agree": 3, "disagree": 0}, "mean_difference": 35.1, "mean_absolute_difference_as_percent_of_the_mean_size": 24.0, "mean_absolute_difference_in_changes_between_members_as_percent_of_their_mean_size": 66.1}}}, {"quantity": "the barrier on the lowest free path found, in meV per formula unit", "methods_and_checks": ["DFT, from structures that the learned potential PET-MAD proposed. Each semilocal functional has its own relaxations, and any other method is a single point on those of r²SCAN+rVV10. A film is a bulk cell, strained from its own composition's stress-free polar phase. A barrier is its top over the starting state, so it leaves out the larger climb from any lower structure on the way. On a free path the rows of atoms needn't reverse in step, so its barrier depends on the cell's size. The main method is r²SCAN+rVV10. The other methods have only the saddle that is highest in the main one. Barriers have no measured values. The nearest checks against measurements follow, for r²SCAN+rVV10. The steepest slope of a uniform reversal's energy against its polarisation, on the route where it's least, against the coercive fields along c of (111) HfO2 films with Ce, Y or Zr: 7.7 times as large on 5 values (mark 50%). This missed our marks. Films switch by nuclei and moving walls."], "members": [{"member": "n = 0 (Hf16Zr16O64)", "note": "Its rows are in step at its top. Its own record lists a doubt. In PET-MAD the free path passes through a structure 68 meV per formula unit below both polar states. The barrier that is given counts from the start, and the climb out of that structure is larger. On the free path HSE06 has only a point at the r²SCAN+rVV10 top, and is much lower there. Its own top may lie elsewhere on that path and be higher.", "r²SCAN+rVV10": 19.9, "r²SCAN": 12.5, "PBEsol": 17.5, "LDA": 27.0, "HSE06": 10.0}, {"member": "n = 1 (Zr16Hf15SrO63)", "note": "Its rows are in step at its top. Its own record lists a doubt. In PET-MAD the free path passes through a structure 53 meV per formula unit below both polar states. The barrier that is given counts from the start, and the climb out of that structure is larger. On the free path HSE06 has only a point at the r²SCAN+rVV10 top, and is much lower there. Its own top may lie elsewhere on that path and be higher.", "r²SCAN+rVV10": 18.2, "r²SCAN": 12.1, "PBEsol": 15.6, "LDA": 23.8, "HSE06": 9.3}, {"member": "n = 2 (Hf15Zr15Sr2O62)", "note": "Not every route had a reversed state to search towards. Its own record lists a doubt. In PET-MAD the free path passes through a structure 31 meV per formula unit below both polar states. The barrier that is given counts from the start, and the climb out of that structure is larger.", "r²SCAN+rVV10": 29.5, "r²SCAN": 29.1, "PBEsol": 26.0, "LDA": 27.9, "HSE06": 28.9}], "agreement": {"margin": 2.0, "all methods": {"on_each_member's_sign": {"agree": 3, "disagree": 0}, "on_each_pair's_order": {"agree": 1, "disagree": 0, "too_close_to_tell": 2}}, "r²SCAN against r²SCAN+rVV10": {"on_each_member's_sign": {"agree": 3, "disagree": 0}, "on_each_pair's_order": {"agree": 2, "disagree": 0, "too_close_to_tell": 1}, "mean_difference": -4.63, "mean_absolute_difference_as_percent_of_the_mean_size": 20.6, "mean_absolute_difference_in_changes_between_members_as_percent_of_their_mean_size": 61.9}, "PBEsol against r²SCAN+rVV10": {"on_each_member's_sign": {"agree": 3, "disagree": 0}, "on_each_pair's_order": {"agree": 2, "disagree": 0, "too_close_to_tell": 1}, "mean_difference": -2.83, "mean_absolute_difference_as_percent_of_the_mean_size": 12.6, "mean_absolute_difference_in_changes_between_members_as_percent_of_their_mean_size": 9.7}, "LDA against r²SCAN+rVV10": {"on_each_member's_sign": {"agree": 3, "disagree": 0}, "on_each_pair's_order": {"agree": 1, "disagree": 0, "too_close_to_tell": 2}, "mean_difference": 3.7, "mean_absolute_difference_as_percent_of_the_mean_size": 21.2, "mean_absolute_difference_in_changes_between_members_as_percent_of_their_mean_size": 77.0}, "HSE06 against r²SCAN+rVV10": {"on_each_member's_sign": {"agree": 3, "disagree": 0}, "on_each_pair's_order": {"agree": 2, "disagree": 0, "too_close_to_tell": 1}, "mean_difference": -6.47, "mean_absolute_difference_as_percent_of_the_mean_size": 28.7, "mean_absolute_difference_in_changes_between_members_as_percent_of_their_mean_size": 82.3}}}, {"quantity": "the polarisation that reverses by the tetragonal structure, in μC/cm²", "methods_and_checks": ["DFT, from structures that the learned potential PET-MAD proposed. Each semilocal functional has its own relaxations, and any other method is a single point on those of r²SCAN+rVV10. A film is a bulk cell, strained from its own composition's stress-free polar phase. The nearest checks against measurements follow, for r²SCAN+rVV10. The polarisation by the tetragonal route, against spontaneous ones inferred from Y-doped HfO2 films: 12% off on 3 values (mark 20%). This met our marks. That polarisation, against √3 times the remanent one of (111) HfO2 films with Ce, Y or Zr: 2.1 times as large on 5 values (mark 20%); the changes are 46% off; 2 of 2 go the right way. This missed our marks. A remanent value counts only the part of a film that is polar and switches."], "members": [{"member": "n = 0 (Hf16Zr16O64)", "r²SCAN+rVV10": 46.0, "r²SCAN": 43.3, "PBEsol": 46.9, "LDA": 50.5}, {"member": "n = 1 (Zr16Hf15SrO63)", "r²SCAN+rVV10": 41.4, "r²SCAN": 38.5, "PBEsol": 42.3, "LDA": 45.7}, {"member": "n = 2 (Hf15Zr15Sr2O62)", "note": "No value, as the reversed state relaxed to a structure nearer to the tetragonal phase."}], "agreement": {"margin": 0.3, "all methods": {"on_each_member's_sign": {"agree": 2, "disagree": 0}, "on_each_pair's_order": {"agree": 1, "disagree": 0}}, "r²SCAN against r²SCAN+rVV10": {"on_each_member's_sign": {"agree": 2, "disagree": 0}, "on_each_pair's_order": {"agree": 1, "disagree": 0}, "mean_difference": -2.8, "mean_absolute_difference_as_percent_of_the_mean_size": 6.4, "mean_absolute_difference_in_changes_between_members_as_percent_of_their_mean_size": 4.3}, "PBEsol against r²SCAN+rVV10": {"on_each_member's_sign": {"agree": 2, "disagree": 0}, "on_each_pair's_order": {"agree": 1, "disagree": 0}, "mean_difference": 0.9, "mean_absolute_difference_as_percent_of_the_mean_size": 2.1, "mean_absolute_difference_in_changes_between_members_as_percent_of_their_mean_size": 0.0}, "LDA against r²SCAN+rVV10": {"on_each_member's_sign": {"agree": 2, "disagree": 0}, "on_each_pair's_order": {"agree": 1, "disagree": 0}, "mean_difference": 4.4, "mean_absolute_difference_as_percent_of_the_mean_size": 10.1, "mean_absolute_difference_in_changes_between_members_as_percent_of_their_mean_size": 4.3}}}, {"quantity": "the polarisation that reverses across the cation planes, in μC/cm²", "methods_and_checks": ["DFT, from structures that the learned potential PET-MAD proposed. Each semilocal functional has its own relaxations, and any other method is a single point on those of r²SCAN+rVV10. A film is a bulk cell, strained from its own composition's stress-free polar phase. The nearest checks against measurements follow, for r²SCAN+rVV10. The polarisation by the tetragonal route, against spontaneous ones inferred from Y-doped HfO2 films: 12% off on 3 values (mark 20%). This met our marks. That polarisation, against √3 times the remanent one of (111) HfO2 films with Ce, Y or Zr: 2.1 times as large on 5 values (mark 20%); the changes are 46% off; 2 of 2 go the right way. This missed our marks. A remanent value counts only the part of a film that is polar and switches."], "members": [{"member": "n = 0 (Hf16Zr16O64)", "r²SCAN+rVV10": 70.4, "r²SCAN": 72.5, "PBEsol": 69.8, "LDA": 68.1}, {"member": "n = 1 (Zr16Hf15SrO63)", "r²SCAN+rVV10": 68.2, "r²SCAN": 70.4, "PBEsol": 67.9, "LDA": 66.2}, {"member": "n = 2 (Hf15Zr15Sr2O62)", "r²SCAN+rVV10": 65.2, "r²SCAN": 67.4, "PBEsol": 65.2, "LDA": 63.6}], "agreement": {"margin": 0.3, "all methods": {"on_each_member's_sign": {"agree": 3, "disagree": 0}, "on_each_pair's_order": {"agree": 3, "disagree": 0}}, "r²SCAN against r²SCAN+rVV10": {"on_each_member's_sign": {"agree": 3, "disagree": 0}, "on_each_pair's_order": {"agree": 3, "disagree": 0}, "mean_difference": 2.17, "mean_absolute_difference_as_percent_of_the_mean_size": 3.2, "mean_absolute_difference_in_changes_between_members_as_percent_of_their_mean_size": 1.9}, "PBEsol against r²SCAN+rVV10": {"on_each_member's_sign": {"agree": 3, "disagree": 0}, "on_each_pair's_order": {"agree": 3, "disagree": 0}, "mean_difference": -0.3, "mean_absolute_difference_as_percent_of_the_mean_size": 0.4, "mean_absolute_difference_in_changes_between_members_as_percent_of_their_mean_size": 11.5}, "LDA against r²SCAN+rVV10": {"on_each_member's_sign": {"agree": 3, "disagree": 0}, "on_each_pair's_order": {"agree": 3, "disagree": 0}, "mean_difference": -1.97, "mean_absolute_difference_as_percent_of_the_mean_size": 2.9, "mean_absolute_difference_in_changes_between_members_as_percent_of_their_mean_size": 13.5}}}]}